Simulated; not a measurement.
{"formula": "Ba2BiCu2S5", "space_group": "C2/m", "property": "surface energy and work function", "of": {"face": "(0 0 1)", "terminations": ["Ba, with CuS at 0.23 Å beneath it as cut", "S, with Bi at 0.61 Å beneath it as cut"]}, "method": {"name": "r²SCAN on a slab", "program": "dft", "known_error": "In our r²SCAN tests, work functions were 0.2 eV too low on average and up to 0.7 (37 faces of 16 crystals), and five elements' mean surface energies within 21% of measurement; compounds' are untested."}, "notes": ["The surface stress is rough: in our test on one face of a metal, it went from 0.8 to 1.9 N/m with the mesh and the thickness.", "The cut breaks 10.8 Ba–S (3.27 to 3.36 Å), 3.6 Bi–S (2.82 Å) and 3.6 Cu–S (2.52 Å) bonds per nm², for the two new faces together.", "The slab's two sides differ, so its energy and stress are their means, and any pair of numbers is in the order of the terminations.", "The slab is bare and stoichiometric. A learned potential (PET-OMat) chose its cut and starting positions, from which r²SCAN relaxed it, with its middle held. A reconstruction may have been missed, and no other thickness was tried.", "The values leave out spin–orbit coupling."], "values": {"mean_surface_energy_J_per_m2": 0.53, "work_function_eV": [3.79, 5.48], "mean_tensile_surface_stress_averaged_over_directions_N_per_m": -0.1, "outer_atoms_move_out_from_slab_middle_A": [{"Ba": -0.42}, {"S": -0.12}]}, "structure": {"cell": {"a": 13.602, "b": 4.081, "c": 9.437, "beta": 115.33}, "sites": [["Ba", "4i", 0.1786, 0, 0.7097], ["Bi", "2a", 0, 0, 0], ["Cu", "4i", 0.4374, 0, 0.6869], ["S", "2d", 0, 0.5, 0.5], ["S", "4i", 0.1448, 0, 0.3208], ["S", "4i", 0.3848, 0, 0.0711]], "relaxed_in": "r²SCAN", "starting_structure": "a guess, made by putting other elements into another crystal's structure, and relaxing or resizing it with learned potentials", "slab": {"atoms": 20, "thickness_A": 17.1, "surface_cell": {"a": 4.08, "b": 7.1, "gamma": 106.7}}}, "ground_state": {"method": "r²SCAN", "program": "dft", "energy_above_hull_meV_per_atom": 5, "magnetic_order": "none"}, "notes_on_the_results": {"notes": ["Another cut of this face gives 0.41 J/m²."]}, "run_times": {"this_property": ["The learned potential PET-OMat, first guess at the structure, which DFT may not use (10 atoms): 10 s on 4 vCPUs (Intel Xeon).", "The learned potential PET-OMat, screening and relaxations of candidate slabs, 3 runs (at most 112 atoms): from 40 s (1 face) to 3.3 min (15 faces) on 16 vCPUs, summing to 5.0 min.", "r²SCAN relaxation in a fixed cell, 4 runs (cell with vacuum): from 39 s (20 atoms, 81 k-points, 6 steps) to 2.1 min (60 atoms, 12 k-points, 5 steps) on 16 vCPUs, summing to 4.8 min.", "r²SCAN single point, 8 runs: from 33 s (20 atoms, 112 k-points, cell with vacuum) to 85 s (60 atoms, 30 k-points, cell with vacuum) on 16 vCPUs, summing to 7.5 min.", "Together these used 4.6 vCPU-hours.", "These runs were for 4 cuts of its faces together."]}}